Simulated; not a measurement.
{"formula": "AgTcO4", "space_group": "I4_1/a", "property": "spin–orbit splittings at the band edges", "method": {"name": "r²SCAN with spin–orbit coupling", "program": "dft", "known_error": "In our tests on 11 semiconductors with no atom heavier than tellurium, r²SCAN's split-off energies were typically 5% under the measured ones (in Carrier and Wei, arXiv:cond-mat/0403409), while its gaps are usually too narrow, and its spin splittings have had only one test against measurement (Sakano et al., arXiv:1205.3005)."}, "notes": ["The bands, and so the gap, were made self-consistent with spin–orbit coupling, with no atom moved.", "The crystal has an inversion, which with time reversal keeps every level twofold, so no band's spins are split.", "Coordinates of k are in the reciprocal axes of the conventional cell.", "The remaining notes are on the crystal's structure and ground state.", "r²SCAN puts Cu's and Ag's filled d levels too high, so such a compound's gap is typically 0.8 to 1.5 eV too narrow, and can close."], "values": {"r²SCAN_gap_without_the_coupling_eV": 1.73, "r²SCAN_gap_with_the_coupling_eV": 1.67, "valence_top_at": "near k = (0.17, 0.33, 0)", "conduction_bottom_at": "near k = (0, 0, 0.54)", "valence_spin_splitting_meV": 0, "valence_spin_splitting_coefficient_α_eV_Å": 0, "conduction_spin_splitting_meV": 0, "conduction_spin_splitting_coefficient_α_eV_Å": 0}, "structure": {"origin_choice": 2, "cell": {"a": 5.292, "c": 11.596}, "sites": [["Ag", "4a", 0, 0.25, 0.125], ["Tc", "4b", 0, 0.25, 0.625], ["O", "16f", 0.1358, 0.0168, 0.7085]], "relaxed_in": "r²SCAN", "starting_structure": "a measured one from the Crystallography Open Database"}, "ground_state": {"method": "r²SCAN", "program": "dft", "energy_above_hull_meV_per_atom": 0, "magnetic_order": "none"}, "notes_on_the_results": {"notes": ["Without the coupling, neither edge is a threefold level that lies clear of the other bands, so no split-off energy is given."]}, "run_times": {"this_property": ["r²SCAN+SOC single point with band energies (12 atoms, 75 k-points, with a search for the band edges over many further k-points): 10 s on 16 vCPUs (AMD EPYC)."]}}